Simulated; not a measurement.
{"formula": "La2CeBr6", "space_group": "C2/m", "property": "magnetic ground state among collinear orders", "method": {"name": "r²SCAN+rVV10", "program": "dft", "known_error": "On compounds of Ce, Yb and the actinides in our tests, it told rightly whether a magnet has a net moment or is an antiferromagnet in 29 of 41, and gave moments to 30 of 43 that have no magnetic order. Its competing phases and elements may have used any of our builds. Put on one zero, their energies agreed within 0.13 meV per atom in nine of ten, but about one magnetic run in fifty ended in another state."}, "notes": ["The moments are spins alone, and a site's is that within a sphere whose radius is about 0.4 of its atom's shortest bond.", "r²SCAN leaves the 4f electron of trivalent Ce at the Fermi level, which can make an insulator a metal. A partly filled 4f shell has several states in r²SCAN, and a calculation can end in one that is up to 0.1 eV per atom above the lowest.", "Beside the open 4f shell of trivalent Ce, Eu or Yb, the gap in r²SCAN+rVV10 usually opens at the 4f levels, and was 4 to 8 times too narrow in our tests on five oxides.", "The moment on Ce is the spin alone, without the orbital moment, which opposes the spin and is usually larger."], "caution": "Some of these results are doubtful; see the notes after them.", "values": {"magnetic_order": "ferromagnetic", "kind_of_order_is_decided_in_this_method": false, "net_moment_μB_per_formula_unit": 4.0, "magnetisation_T": 0.16, "site_moments_μB": {"La": 0.31, "Ce": 1.53}, "list_of_orders": [{"order": "spins opposed in all of the La–La pairs at 4.71 Å, all at 6.97 Å and none of the Ce–Ce pairs at 4.03 Å", "energy_meV_per_magnetic_atom": -51}, {"order": "spins opposed in all of the La–La pairs at 4.71 Å, none at 6.97 Å and none of the Ce–Ce pairs at 4.03 Å", "energy_meV_per_magnetic_atom": -50}, {"order": "spins opposed in none of the La–La pairs at 4.71 Å, all at 6.97 Å and none of the Ce–Ce pairs at 4.03 Å", "energy_meV_per_magnetic_atom": -49}, {"order": "parallel spins", "energy_meV_per_magnetic_atom": 0}]}, "structure": {"cell": {"a": 15.567, "b": 4.034, "c": 9.925, "beta": 107.06}, "sites": [["La", "4i", 0.3496, 0, 0.6999], ["Ce", "2a", 0, 0, 0], ["Br", "4i", 0.0101, 0, 0.3172], ["Br", "4i", 0.3046, 0, 0.3729], ["Br", "4i", 0.3523, 0, 1.0009]], "relaxed_in": "r²SCAN+rVV10", "starting_structure": "a calculated one from the Alexandria database"}, "ground_state": {"method": "r²SCAN+rVV10", "program": "dft", "energy_above_hull_meV_per_atom": 81}, "notes_on_the_results": {"notes": ["By their coarse meshes of k-points, the list's energies can be several meV off.", "The magnetic order is undecided, since the lowest states are too close to rank with confidence. One of them has opposed spins and no net moment, and the values are for another.", "This is the lowest state found from 20 collinear starts. The list's distances and energies, per Ce, are from rougher runs with fewer k-points, on the structure relaxed from parallel spins. With the full k-points, and relaxed only where that promised a gain, the best other state lies 0.3 meV per Ce higher. The list leaves out further states, from +29 up.", "The rougher runs and the final ones disagree by far more than their k-points explain, so they probably reached different fillings of the orbitals. So the differences from parallel spins in the list aren't couplings of the spins, and the order is in doubt."]}}